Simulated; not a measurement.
{"formula": "Zn4TeSe3", "space_group": "R3m", "property": "Seebeck coefficient against doping and temperature", "of": {"carriers": "holes"}, "method": {"name": "Boltzmann equation at a constant relaxation time, on HSE06's bands with spin–orbit coupling, as our own script fitted them to its levels and r²SCAN's", "program": "The DFT code and BoltzTraP2 26.3.1", "known_error": "In our tests on 16 doped crystals with gaps under 1 eV in r²SCAN, it missed 66 measured coefficients by 20 μV/K in the median, and nine in ten by under 70. Our checks add no k-points between the lines that a note describes, so a value can occasionally be off by several times what they show, above all where many bands cross near an edge, as in a supercell."}, "notes": ["Each mass is that of one parabolic band with as many holes and the same conductivity or Seebeck coefficient.", "While one sign of carrier conducts, the coefficient depends on how the relaxation time changes with energy, and not on its length. The second set of values has scattering in proportion to the density of states, which in doped crystals missed measurements by more, nearly always falling short, and sometimes had the wrong sign.", "The highest power factor is sought among the dopings of 10¹⁷ to 10²¹ per cm³ that give the coefficient the carriers' own sign, and leave the Fermi level within 0.5 eV of the gap.", "Doping only moves the Fermi level in the static crystal's bands, which is crude at 10²¹ per cm³. Phonon drag and polarons are left out, and whether the crystal can be so doped or so heated isn't calculated.", "The remaining notes are on the crystal's structure and ground state.", "Without spin–orbit coupling, a narrow gap in r²SCAN+rVV10 of a compound of Sb, Te, Hg or Tl can be too wide as well as too narrow.", "With spin–orbit coupling a gap in r²SCAN+rVV10 is usually too narrow, so it needn't be nearer the real one than the gap without."], "caution": "Some of these results are doubtful; see the notes after them.", "structure": {"cell": {"a": 4.07, "c": 39.843}, "sites": [["Zn", "3a", 0, 0, 0], ["Zn", "3a", 0, 0, 0.2418], ["Zn", "3a", 0, 0, 0.4943], ["Zn", "3a", 0, 0, 0.7469], ["Te", "3a", 0, 0, 0.3077], ["Se", "3a", 0, 0, 0.061], ["Se", "3a", 0, 0, 0.5557], ["Se", "3a", 0, 0, 0.8083]], "relaxed_in": "r²SCAN+rVV10", "starting_structure": "a calculated one from the Alexandria database"}, "values": {"net_doping_per_cm3": [1e+18, 1e+19, 1e+20, 1e+21], "seebeck_coefficient_microvolt_per_K": {"300 K": [414, 216, 48, null], "600 K": [476, 278, 93, null], "900 K": [516, 318, 130, null]}, "seebeck_coefficient_with_scattering_by_density_of_states_microvolt_per_K": {"300 K": [400, 204, 31, null], "600 K": [456, 258, 67, null], "900 K": [488, 291, 96, null]}, "seebeck_coefficient_by_axis_microvolt_per_K": {"a": {"300 K": [414, 216, 48, null], "600 K": [476, 278, 93, null], "900 K": [516, 318, 130, null]}, "c": {"300 K": [null, null, null, null], "600 K": [null, null, null, null], "900 K": [null, null, null, null]}}, "conductivity_over_relaxation_time_1e18_per_ohm_m_s": {"300 K": [0.081, 0.8, 6.3, null], "600 K": [0.07, 0.69, 5.8, null], "900 K": [0.061, 0.61, 5.2, null]}, "conductivity_over_relaxation_time_by_axis_1e18_per_ohm_m_s": {"a": {"300 K": [0.12, 1.2, 9.5, null], "600 K": [0.11, 1.0, 8.6, null], "900 K": [0.092, 0.91, 7.8, null]}, "c": {"300 K": [null, null, null, null], "600 K": [null, null, null, null], "900 K": [null, null, null, null]}}, "undoped_seebeck_coefficient_microvolt_per_K": {"600 K": null, "900 K": null}, "undoped_seebeck_coefficient_with_scattering_by_density_of_states_microvolt_per_K": {"600 K": null, "900 K": null}, "undoped_seebeck_coefficient_by_axis_microvolt_per_K": {"a": {"600 K": null, "900 K": null}, "c": {"600 K": null, "900 K": null}}, "undoped_conductivity_over_relaxation_time_1e18_per_ohm_m_s": {"600 K": null, "900 K": null}, "undoped_conductivity_over_relaxation_time_by_axis_1e18_per_ohm_m_s": {"a": {"600 K": null, "900 K": null}, "c": {"600 K": null, "900 K": null}}, "undoped_carriers_of_each_sign_per_cm3": {"600 K": 71000000000000.0, "900 K": 7000000000000000.0}, "fermi_level_below_the_valence_band_top_eV": {"300 K": [-0.07, 0.0, 0.13, null], "600 K": [-0.18, -0.06, 0.12, null], "900 K": [-0.32, -0.13, 0.1, null]}, "conductivity_mass_in_electron_masses": {"300 K": [0.35, 0.35, 0.45, null], "600 K": [0.4, 0.41, 0.49, null], "900 K": [0.46, 0.47, 0.54, null]}, "seebeck_mass_in_electron_masses": {"300 K": [0.54, 0.51, 0.35, null], "600 K": [0.44, 0.43, 0.35, null], "900 K": [0.4, 0.39, 0.36, null]}, "highest_power_factor_over_relaxation_time_1e10_W_per_m_K2_s": {"300 K": 3.9, "600 K": 6.9, "900 K": 9.5}, "doping_at_that_power_factor_per_cm3": {"300 K": 2e+19, "600 K": 3e+19, "900 K": 5e+19}, "seebeck_coefficient_at_that_power_factor_microvolt_per_K": {"300 K": 172, "600 K": 175, "900 K": 177}, "gap_of_these_bands_eV": 1.24}, "ground_state": {"method": "r²SCAN+rVV10", "program": "dft", "energy_above_hull_meV_per_atom": 23, "magnetic_order": "none"}, "notes_on_the_results": {"notes": ["The bands are r²SCAN's, corrected by a fit to HSE06's own levels at 43 k-points. Near the edges the fit misses a point that is left out of it by about 1 meV, on average.", "The bands have a gap of 1.24 eV, against a gap of 0.78 eV in r²SCAN with spin–orbit coupling.", "The sums count the calculated bands' states within 1.2 eV of the band edges, with BoltzTraP2's limit on the Fermi function's argument (fd._FD_XMAX) set to 60. For the second set, our script finds the mean squared velocity at each energy in bins of 0.005 meV, on up to eight randomly shifted k-meshes.", "BoltzTraP2 interpolated the bands from 480 k-points that symmetry leaves distinct, and misses further points near the edges by about 1 meV. The crystal's lattice planes lie up to 13.3 Å apart, so each k-point near a band edge was put on a line of 16 across the zone, at right angles to those planes. As a check, the sums were repeated with lines of half as many, and with a Fourier series that is smoother from one line to the next, each time with other random shifts. That changes the given tables of Seebeck coefficients and conductivities by 5% or less, with a coefficient's size taken as at least 86 μV/K and at most 500. Any that it changes by over 5%, or doesn't give, is null, as is an axis's coefficient wherever its conductivity is. So is any mass or power factor that rests on one, or itself changes by over 10%, or whose best doping isn't settled. The values along an axis are null wherever it conducts under 2% as well as the best, since the fit's errors of a few meV can exceed the bands' own dispersion along it.", "The undoped values hang on the gap, and the coefficient above all on the assumption that electrons and holes have the same relaxation time. At 600 and 900 K they hold only for a perfect crystal, since a real one's defects can outnumber so few carriers. At 300 K so few carriers cross the gap that they aren't given.", "A Seebeck coefficient is also null where the Fermi level would lie over 0.5 eV beyond the gap, which wasn't calculated.", "The values without an axis are for grains of all orientations side by side. It can conduct under 5% as well along c as it does at best, so the coefficient there is of little use, and a few carriers of the other sign can set it."]}, "run_times": {"this_property": ["r²SCAN single point, 2 runs (8 atoms): 8 s (64 k-points) and 9 s (256 k-points) on 4 vCPUs.", "r²SCAN single point with band energies, 2 runs (8 atoms, 64 k-points): 7 s (bands at 3 k-points) and 22 s (bands at 48 k-points) on 4 vCPUs (Intel Xeon).", "r²SCAN+SOC single point with band energies, 7 runs (8 atoms, 64 k-points): from 11 s (bands at 18 k-points) to 54 s (bands at 127 k-points) on 16 vCPUs, summing to 3.7 min.", "r²SCAN+SOC single point with band energies (8 atoms, 64 k-points, bands at 4 k-points): 17 s on 4 vCPUs (AMD EPYC).", "Gaussian-process model of a hybrid's correction to the bands, 3 runs: 1 to 2 s each on 4 vCPUs (AMD EPYC), summing to 5 s.", "HSE06+SOC single point with band energies, 2 runs (8 atoms, 16 k-points, light settings): 2.7 min (bands at 17 k-points) and 3.3 min (bands at 22 k-points) on 16 vCPUs (AMD EPYC).", "BoltzTraP2, band interpolation and Boltzmann transport, 3 runs (8 atoms, 12 bands): from 19 s (256 irreducible k-points) to 26 s (480 irreducible k-points) on 4 vCPUs (AMD EPYC), summing to 64 s.", "Together these used 2.7 vCPU-hours."]}}